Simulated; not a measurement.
{"formula": "Sr6Au2S", "space_group": "Pnnm", "property": "Bader charges", "method": {"name": "r²SCAN, with Bader's analysis of the density", "program": "our DFT code", "known_error": "In our tests on over 100 crystals, our DFT code's and VASP's mean charges of an element differed by 0.01 e in the median, and by about 0.3 e at most, in perchlorates, where our DFT code's match a calculation with all the electrons."}, "notes": ["Sites are numbered by element in the order of the structure's list, and are given only where an element's atoms differ by 0.05 e or more.", "A Bader charge is not an oxidation state: in a salt it's usually smaller, and in an alloy it also counts how the atoms share the space.", "Our own script averages the atoms' charges, and gives any maximum of the density on a bond between two like atoms of a non-metal or metalloid to those atoms.", "Electrons between the atoms, as in an electride, count as an atom's unless the density has a maximum there.", "The values leave out spin–orbit coupling."], "structure": {"cell": {"a": 7.217, "b": 7.69, "c": 13.117}, "sites": [["Sr", "4g", 0.2339, 0.1707, 0], ["Sr", "8h", 0.2398, 0.6644, 0.1614], ["Au", "4e", 0, 0, 0.1763], ["S", "2c", 0, 0.5, 0]], "relaxed_in": "r²SCAN", "starting_structure": "a calculated one from the Alexandria database"}, "values": {"mean_charges_e": {"Sr": 1.08, "Au": -2.42, "S": -1.67}, "charges_of_unlike_sites_e": {"Sr1": 1.03, "Sr2": 1.11}, "mean_basin_volumes_Å3": {"Sr": 32.6, "Au": 64.8, "S": 38.9}}, "ground_state": {"method": "r²SCAN", "program": "our DFT code", "energy_above_hull_meV_per_atom": 68, "magnetic_order": "none"}, "run_times": {"this_property": ["Our DFT code, r²SCAN single point with Bader charges (18 atoms, 120 k-points): 27 s on 16 vCPUs (Intel Xeon)."]}}